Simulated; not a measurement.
{"formula": "TlBa2NpO6", "space_group": "C2/m", "property": "relaxed structure and formation energy", "method": {"name": "r²SCAN", "program": "dft", "known_error": "On compounds of Pa to Cm in our tests, with or without rVV10, it missed over 50 measured formation enthalpies by 0.07 to 0.08 eV per atom and 147 volumes by 2.2% on average."}, "notes": ["A learned potential took the relaxation's first steps, and DFT finished it. No distortion of lower symmetry was looked for, except any that an order of spins or orbitals brings, so the crystal may be unstable against one.", "The values with spin–orbit coupling rest on a further run, with no atom moved. All the others leave it out. With Pa to Cm we haven't tested the coupling's effect on the formation energy against measurement, and it can differ much between functionals and between programs.", "The hull is built from a list of measured and predicted phases of these elements, in the same method. Most of those were relaxed by a learned potential and then loosely by DFT, which in a few left the potential's cell as it was.", "In our tests the cohesive energies of Th to Cm missed by up to 1 eV per atom.", "Without spin–orbit coupling, which lowers free atoms of Tl, Pb, Bi and Po, the cohesive energy is too high.", "A label such as O1 counts that element's sites, in the structure's order.", "Our list of phases has no other structure of this formula, so none was compared.", "Neptunium has no stable isotope, so this crystal is radioactive.", "Where empty 5f levels set the gap, that in r²SCAN can be far narrower than a hybrid functional's, and we haven't tested it against measurement.", "With spin–orbit coupling a gap in r²SCAN is usually too narrow, so it needn't be nearer the real one than the gap without."], "structure": {"cell": {"a": 10.899, "b": 6.211, "c": 6.478, "beta": 123.06}, "sites": [["Tl", "2a", 0, 0, 0], ["Ba", "4i", 0.2474, 0, 0.7302], ["Np", "2d", 0, 0.5, 0.5], ["O", "4i", 0.3016, 0, 0.1839], ["O", "8j", 0.0723, 0.2748, 0.3653]], "relaxed_in": "r²SCAN", "before_relaxation": {"source": "a calculated one from the Alexandria database", "space_group": "C2/m", "cell": {"a": 11.072, "b": 6.319, "c": 6.508, "beta": 122.8}, "sites": [["Tl", "2a", 0, 0, 0], ["Ba", "4i", 0.2471, 0, 0.7261], ["Np", "2d", 0, 0.5, 0.5], ["O", "4i", 0.3047, 0, 0.1839], ["O", "8j", 0.0731, 0.2764, 0.3663]]}}, "values": {"formation_energy_eV_per_atom": -2.669, "energy_above_hull_meV_per_atom": 84, "cohesive_energy_eV_per_atom": 5.43, "band_gap_eV": 0.73, "gap_is_direct": true, "least_direct_gap_eV": 0.73, "density_g_per_cm3": 7.34, "volume_Å3_per_atom": 18.37, "magnetic_order": "none", "formation_energy_with_spin_orbit_eV_per_atom": -2.694, "band_gap_with_spin_orbit_eV": 0.6, "least_direct_gap_with_spin_orbit_eV": 0.63, "dimensions_of_bonding": 3, "is_polar": false, "nearest_neighbours_Å": {"Np–O": 2.01, "Ba–O": 2.66, "Tl–O": 2.66}, "neighbours": {"Tl": "6 O (4 at 2.66 and 2 at 2.82 Å) [TlO₆ octahedron, angles 80 to 100°]", "Ba": "7 O (5 at 2.66 to 2.74 and 2 at 3.25 Å) [2 more O at 3.62 Å]", "Np": "6 O (2 at 2.01 and 4 at 2.02 Å) [NpO₆ octahedron]", "O1": "1 Np at 2.01 Å, 3 Ba (1 at 2.66 and 2 at 3.25 Å) and 1 Tl at 2.82 Å", "O2": "1 Np at 2.02 Å, 1 Tl at 2.66 Å and 2 Ba at 2.69 and 2.74 Å"}, "shortest_distances_of_other_pairs_Å": {"Ba–Np": 3.78, "Tl–Ba": 3.88}, "lowest_mixture_of_other_formulas": [{"formula": "Ba2NpO5", "space_group": "C2/c", "share_of_atoms": 0.8, "formation_energy_eV_per_atom": -3.254, "structure_is_from": "Alexandria"}, {"formula": "Tl4O3", "space_group": "P2_1/m", "share_of_atoms": 0.117, "formation_energy_eV_per_atom": -0.727, "structure_is_from": "the Materials Project"}, {"formula": "Tl2O3", "space_group": "Ia-3", "share_of_atoms": 0.083, "formation_energy_eV_per_atom": -0.783, "structure_is_from": "the Materials Project"}], "energy_above_that_mixture_meV_per_atom": 84}, "notes_on_the_results": {"notes": ["Through its 6 O, Tl shares edges with 6 Ba, and corners with 2 Ba and 6 Np. Through its 7 O, Ba shares edges with 3 Tl, 4 Ba and 3 Np, and corners with 1 Tl, 2 Ba and 1 Np. Through its 6 O, Np shares edges with 6 Ba, and corners with 6 Tl and 2 Ba.", "The formation energy is relative to hcp Tl, bcc Ba, α-Np and O₂ molecules.", "No moments survive from a start with parallel spins.", "The band gap is direct, at a point near k = (0.55, 0, −0.37). The conduction bands are as low at the zone-boundary point k = (0.5, 0.5, −0.5), to within 0.01 eV. Here k is in the reciprocal axes of the conventional cell.", "Spin–orbit coupling changes the gap by at most a third, and on average narrows the direct gaps by under a third of the least one, so the bands are taken not to be inverted by it."]}, "run_times": {"relaxation_and_ground_state": ["The learned potential PET-OMat, first guess at the structure, which DFT may not use (10 atoms): 15 s on 4 vCPUs (Intel Xeon).", "r²SCAN single point, 4 runs (10 atoms): from 18 s (200 k-points) to 46 s (48 k-points, spin-polarised) on 4 vCPUs (Intel Xeon), summing to 1.9 min.", "r²SCAN single point (10 atoms, 48 k-points, spin-polarised): 24 s on 16 vCPUs (Intel Xeon).", "r²SCAN relaxation (10 atoms, 120 k-points, 7 steps): 29 s on 16 vCPUs (Intel Xeon).", "r²SCAN single point with band energies (10 atoms, 5×5×5 k-mesh, bands at 222 k-points): 13 s on 16 vCPUs (Intel Xeon).", "r²SCAN single point with band energies, 2 runs (10 atoms, 5×5×5 k-mesh): 27 s (bands at 20 k-points) and 50 s (bands at 64 k-points) on 4 vCPUs (Intel Xeon).", "r²SCAN+SOC single point with band energies, 2 runs (10 atoms, 4×4×4 k-mesh): 23 s (bands at 11 k-points) and 2.7 min (with a search for the band edges over many further k-points) on 16 vCPUs (Intel Xeon).", "Together these used 81 vCPU-minutes."]}}